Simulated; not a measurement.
{"material": "amorphous SiO₂/largely crystalline HfO₂ with an oxide layer of 75% Pa and 25% B", "family": "dipole layers between amorphous silica and largely crystalline hafnia", "design": {"dopant": "B", "codopant": "Pa", "share": 75}, "added_cations_1e14_per_cm2": {"B": 1.81, "Pa": 5.44}, "method": "Learned potentials made this structure. NEP89 quenched the two films, and PET-MAD relaxed them, and then, with every mass set to 25 u, melted the middle of the stack at 5000 K, held it at 3200 K for 4.5 ps, cooled it to 1400 K in 9 ps and then to 100 K, and relaxed it. r²SCAN at 500 eV (PAW, Γ point, dipole correction) then relaxed it for up to 12 steps, towards 0.12 eV/Å. Atoms tagged 0 stayed where the potentials put them, and those tagged 2 moved as one body. The undoped stacks' and crystalline oxides' values were calculated beforehand in the DFT code, with the same PAW files. A threshold shift is the vacuum step of a blank, which is the same stack with a layer of HfO₂, less this stack's.", "check_against_measurements": "This method missed its check: for six elements, differences between mean shifts were 0.32 V off, where 0.25 was allowed and predicting no change gives 0.44. That supports a large change's direction, and not its size. The other quantities are unchecked. No measured shift was compared for B. No measured shift was compared for Pa.", "limits": "There is no silicon channel, gate metal or fixed charge, and the layer was put at the interface by hand. The potentials have no explicit long-range electrostatics. PET-MAD's energies favour large dipoles more than r²SCAN's do, so it probably exaggerates differences between layers. The slab's free faces can set its gap. The melt's height is fixed by an assumed volume for each oxide, which the added thickness mostly repeats.", "note": "This is one small glass. Its step scatters from glass to glass by 0.6 to 1.2 V, depending on the layer, so only the mean of many is a prediction. A state's shares are as the DFT code divides it among the atoms, and another division would give other shares.", "zero_of_the_shifts": "The blank only adds HfO₂ to HfO₂, which should shift nothing, yet its vacuum step lies 0.26 ± 0.05 V from that of the stack with no layer, for an unknown cause. So the zero of these shifts is unsure by about that much, and those from the blank were mostly more negative than the measured ones. This layer's mean shift is negative from the blank and positive from the stack with no layer, so the calculation doesn't show which way it moves a threshold.", "threshold_shift_of_all_cells_V": {"mean": -0.244, "standard_error": 0.064, "cells": 126, "mean_from_the_stack_with_no_layer": 0.022}, "r2SCAN": {"vacuum_step_hafnia_less_silica_eV": -2.121, "slab_gap_eV": 2.699, "highest_filled_state_shares": {"O": 0.93, "Si": 0.03, "Hf": 0.01, "B": 0.0, "Pa": 0.03}, "lowest_empty_state_shares": {"O": 0.11, "Si": 0.0, "Hf": 0.0, "B": 0.0, "Pa": 0.89}, "threshold_shift_V": 0.26, "largest_force_left_eV_per_angstrom": 0.359, "dopants": {"B": {"effective_coordination_number": 2.99, "oxygen_bond_angstrom": 1.371, "share_of_its_oxygens_on_Si": 0.4, "share_of_its_oxygens_on_Hf": 0.0}, "Pa": {"effective_coordination_number": 5.38, "oxygen_bond_angstrom": 2.186, "share_of_its_oxygens_on_Si": 0.38, "share_of_its_oxygens_on_Hf": 0.59}}, "Si_O_Si_bridges": 39, "oxygens_on_one_Si": 18, "O_O_bonds": 0}, "structure_from_the_learned_potentials": {"cell_angstrom": [10.5, 10.5, 30.0], "elements": "O O O O Si O Si O O O O O Si O O Si Si Si O Si Si O O O Si O Si O O Si O O O Si O O O O O Si Si O O Si O O O O O Si Si O O O O O O Si Si O Si O O O Si Si O O Si O O Si O Hf Hf O O O O O O O O O O O O Hf O O Hf Hf O O O Hf Hf O O Hf O Hf Hf O Hf Hf Hf Hf O O Hf O Hf O O O O O O O O O O Hf O O O O Hf Hf Hf Hf O O O O Hf O Hf O O Hf O O B Pa Pa Pa O Pa B O O Pa O Pa O O O O O O O O O O O O O O", "tags": "01001111001000010100011011110001001000001110110010001011111100011010110121211222221112211222122211121112112111222212111121112122211212222221211111111111111111111111111111", "positions_angstrom": [[7.958, 3.794, 7.855], [6.226, 8.505, 10.165], [5.118, 6.359, 5.555], [9.864, 5.05, 6.304], [2.887, 9.701, 9.85], [1.079, 3.093, 10.252], [3.809, 5.179, 10.298], [5.964, 7.141, 12.196], [9.252, 0.925, 8.006], [0.346, 1.408, 5.873], [6.463, 3.33, 9.894], [6.62, 9.999, 7.869], [1.799, 3.466, 8.817], [5.679, 4.941, 7.644], [5.818, 0.955, 5.696], [1.644, 7.273, 11.107], [1.825, 1.175, 6.551], [6.339, 6.86, 13.732], [1.164, 7.209, 6.762], [4.845, 2.131, 6.246], [5.746, 4.946, 6.011], [7.471, 0.714, 9.968], [8.234, 2.548, 11.596], [1.703, 10.051, 6.556], [3.45, 7.23, 15.121], [4.897, 6.825, 14.541], [8.44, 6.934, 17.104], [7.971, 6.697, 10.306], [5.318, 7.782, 7.884], [0.31, 5.913, 7.336], [3.46, 8.271, 6.21], [1.636, 3.933, 13.348], [8.858, 8.914, 9.035], [5.643, 9.071, 8.818], [2.52, 8.662, 11.084], [2.117, 8.838, 8.635], [7.311, 4.863, 5.546], [4.976, 3.59, 5.494], [1.847, 2.175, 7.839], [2.095, 8.552, 7.036], [9.29, 7.442, 9.622], [0.334, 5.863, 19.0], [10.046, 0.412, 10.347], [9.296, 1.217, 6.377], [1.456, 6.628, 12.581], [3.356, 3.946, 9.26], [4.357, 10.012, 9.136], [9.771, 6.56, 8.361], [0.106, 7.506, 10.585], [6.4, 3.652, 8.328], [5.002, 7.804, 6.284], [8.697, 2.614, 5.8], [9.595, 0.238, 12.992], [8.28, 0.032, 5.827], [2.802, 0.707, 15.436], [9.863, 2.76, 14.282], [5.242, 5.954, 10.056], [8.842, 0.058, 9.32], [6.904, 2.021, 10.796], [2.446, 4.234, 20.769], [6.719, 10.214, 6.231], [3.318, 1.574, 5.973], [5.481, 2.404, 7.756], [3.423, 6.958, 16.733], [1.999, 9.802, 15.445], [8.514, 4.124, 6.358], [2.654, 0.681, 10.483], [6.064, 8.851, 5.607], [6.38, 6.975, 10.671], [5.038, 3.928, 16.46], [1.253, 4.799, 8.068], [1.216, 5.459, 13.69], [6.301, 2.415, 22.682], [8.96, 9.307, 20.393], [7.766, 2.413, 24.074], [6.5, 10.427, 14.338], [4.982, 2.543, 18.825], [1.048, 5.916, 22.685], [1.048, 9.42, 22.682], [1.051, 2.419, 22.692], [9.024, 9.429, 22.484], [3.812, 7.669, 24.441], [9.93, 0.701, 20.738], [2.62, 7.45, 19.854], [7.777, 3.457, 16.705], [6.618, 4.161, 24.504], [3.775, 9.43, 22.485], [9.125, 5.922, 20.289], [1.564, 1.439, 12.849], [3.81, 4.167, 24.451], [5.188, 7.664, 22.975], [7.77, 5.912, 24.073], [7.073, 2.912, 14.232], [1.373, 7.668, 24.494], [9.026, 2.416, 22.492], [5.182, 0.666, 22.974], [3.328, 4.897, 16.632], [2.162, 2.118, 19.238], [1.685, 3.79, 16.681], [10.432, 0.668, 22.976], [4.631, 0.675, 20.712], [3.595, 9.256, 20.354], [0.65, 0.799, 18.65], [6.623, 7.663, 24.5], [3.885, 5.807, 20.297], [3.743, 2.606, 20.401], [7.771, 9.417, 24.071], [1.212, 4.018, 19.179], [5.891, 0.815, 16.901], [0.591, 10.038, 14.664], [2.52, 5.916, 24.071], [6.298, 9.415, 22.685], [2.519, 2.417, 24.079], [9.058, 4.167, 24.448], [9.986, 7.436, 17.005], [1.366, 0.666, 24.503], [4.826, 9.3, 18.782], [7.367, 8.097, 17.447], [5.468, 5.976, 18.871], [7.468, 1.91, 19.186], [9.057, 0.665, 24.449], [7.793, 7.513, 20.45], [5.007, 4.174, 20.883], [6.317, 7.87, 19.113], [6.615, 0.666, 24.5], [10.271, 4.171, 20.86], [3.808, 0.668, 24.447], [1.37, 4.17, 24.506], [10.435, 7.668, 22.972], [8.898, 2.58, 20.377], [5.9, 0.679, 18.852], [10.434, 4.165, 22.98], [7.159, 9.822, 19.727], [9.025, 5.918, 22.488], [9.062, 7.67, 24.441], [3.778, 5.913, 22.488], [2.519, 9.42, 24.069], [3.775, 2.42, 22.493], [5.182, 4.162, 22.979], [1.746, 9.294, 16.97], [6.299, 5.911, 22.689], [8.445, 4.453, 14.746], [4.946, 7.638, 20.867], [10.176, 2.634, 18.85], [7.426, 9.451, 14.502], [1.237, 2.271, 15.046], [5.722, 1.806, 15.078], [6.628, 4.078, 18.183], [2.431, 5.924, 14.803], [10.24, 1.909, 11.825], [9.78, 10.142, 14.194], [10.278, 7.714, 20.788], [7.964, 5.95, 15.968], [3.423, 2.297, 11.827], [5.548, 1.661, 11.615], [1.036, 7.878, 18.371], [3.014, 4.987, 18.566], [7.783, 4.291, 20.199], [2.875, 8.655, 14.681], [8.271, 5.931, 18.42], [0.498, 1.261, 16.751], [2.563, 6.222, 10.26], [7.163, 8.131, 14.287], [3.982, 2.452, 13.838], [8.726, 9.723, 14.937], [1.942, 9.951, 19.574], [10.226, 5.422, 14.293], [7.163, 5.488, 13.652], [10.006, 9.538, 18.698], [3.921, 4.367, 11.693]]}, "structure_after_r2SCAN": {"cell_angstrom": [10.5, 10.5, 30.0], "elements": "O O O O Si O Si O O O O O Si O O Si Si Si O Si Si O O O Si O Si O O Si O O O Si O O O O O Si Si O O Si O O O O O Si Si O O O O O O Si Si O Si O O O Si Si O O Si O O Si O Hf Hf O O O O O O O O O O O O Hf O O Hf Hf O O O Hf Hf O O Hf O Hf Hf O Hf Hf Hf Hf O O Hf O Hf O O O O O O O O O O Hf O O O O Hf Hf Hf Hf O O O O Hf O Hf O O Hf O O B Pa Pa Pa O Pa B O O Pa O Pa O O O O O O O O O O O O O O", "tags": "01001111001000010100011011110001001000001110110010001011111100011010110121211222221112211222122211121112112111222212111121112122211212222221211111111111111111111111111111", "positions_angstrom": [[7.958, 3.794, 7.855], [6.194, 8.498, 10.206], [5.118, 6.359, 5.555], [9.864, 5.05, 6.304], [2.872, 9.794, 9.814], [1.05, 3.071, 10.198], [3.91, 5.266, 10.197], [6.145, 6.824, 12.201], [9.252, 0.925, 8.006], [0.346, 1.408, 5.873], [6.484, 3.263, 9.908], [6.62, 9.999, 7.869], [1.799, 3.466, 8.817], [5.679, 4.941, 7.644], [5.818, 0.955, 5.696], [1.74, 7.337, 11.002], [1.825, 1.175, 6.551], [6.727, 6.367, 13.64], [1.164, 7.209, 6.762], [4.845, 2.131, 6.246], [5.746, 4.946, 6.011], [7.494, 0.689, 10.014], [8.501, 2.488, 11.539], [1.703, 10.051, 6.556], [3.856, 6.765, 14.866], [5.348, 6.128, 14.601], [9.364, 6.611, 16.73], [8.049, 6.725, 10.306], [5.318, 7.782, 7.884], [0.31, 5.913, 7.336], [3.46, 8.271, 6.21], [1.98, 3.791, 12.7], [8.858, 8.914, 9.035], [5.643, 9.071, 8.818], [2.546, 8.758, 11.064], [2.117, 8.838, 8.635], [7.311, 4.863, 5.546], [4.976, 3.59, 5.494], [1.847, 2.175, 7.839], [2.095, 8.552, 7.036], [9.346, 7.465, 9.61], [1.304, 5.339, 18.574], [10.09, 0.362, 10.296], [9.296, 1.217, 6.377], [1.651, 6.582, 12.432], [3.359, 3.933, 9.329], [4.357, 10.012, 9.136], [9.771, 6.56, 8.361], [0.185, 7.536, 10.541], [6.4, 3.652, 8.328], [5.002, 7.804, 6.284], [8.697, 2.614, 5.8], [10.215, -0.043, 12.879], [8.28, 0.032, 5.827], [3.558, 0.285, 14.896], [10.458, 2.467, 13.921], [5.344, 5.991, 9.919], [8.844, 0.05, 9.308], [7.081, 2.04, 10.865], [3.482, 3.747, 20.327], [6.719, 10.214, 6.231], [3.318, 1.574, 5.973], [5.481, 2.404, 7.756], [3.703, 6.494, 16.476], [2.669, 9.446, 15.119], [8.514, 4.124, 6.358], [2.699, 0.812, 10.375], [6.064, 8.851, 5.607], [6.46, 6.954, 10.638], [5.97, 3.448, 16.203], [1.253, 4.799, 8.068], [1.616, 5.24, 13.338], [7.353, 1.926, 22.273], [9.974, 8.848, 20.017], [8.818, 1.924, 23.665], [7.212, 10.008, 13.959], [5.986, 2.021, 18.452], [2.1, 5.426, 22.276], [2.1, 8.931, 22.272], [2.103, 1.93, 22.282], [10.076, 8.94, 22.075], [4.864, 7.18, 24.031], [10.977, 0.216, 20.355], [3.652, 6.946, 19.449], [8.817, 3.269, 16.479], [7.67, 3.672, 24.095], [4.827, 8.941, 22.076], [10.141, 5.442, 19.888], [2.096, 1.323, 12.759], [4.862, 3.678, 24.042], [6.24, 7.175, 22.566], [8.823, 5.423, 23.664], [7.639, 2.379, 14.236], [2.425, 7.179, 24.084], [10.078, 1.927, 22.083], [6.234, 0.177, 22.565], [4.282, 4.403, 16.17], [3.199, 1.584, 18.824], [2.59, 3.367, 16.473], [11.484, 0.179, 22.567], [5.671, 0.172, 20.288], [4.661, 8.756, 19.946], [1.731, 0.224, 18.207], [7.676, 7.174, 24.091], [4.891, 5.325, 19.874], [4.756, 2.108, 20.0], [8.823, 8.928, 23.661], [2.241, 3.514, 18.718], [6.624, 0.459, 16.435], [1.205, 9.47, 14.43], [3.572, 5.426, 23.661], [7.35, 8.926, 22.276], [3.571, 1.928, 23.67], [10.11, 3.678, 24.038], [10.96, 6.965, 16.652], [2.419, 0.176, 24.094], [5.886, 8.796, 18.374], [8.408, 7.86, 17.119], [6.439, 5.562, 18.455], [8.455, 1.479, 18.747], [10.11, 0.176, 24.04], [8.827, 7.068, 20.196], [6.067, 3.689, 20.432], [7.423, 7.364, 18.78], [7.667, 0.177, 24.09], [11.301, 3.667, 20.447], [4.861, 0.179, 24.038], [2.422, 3.68, 24.096], [11.488, 7.179, 22.563], [9.951, 2.068, 19.943], [6.915, 0.179, 18.39], [11.486, 3.676, 22.57], [8.184, 9.386, 19.379], [10.077, 5.429, 22.079], [10.115, 7.18, 24.032], [4.83, 5.424, 22.079], [3.572, 8.931, 23.66], [4.828, 1.931, 22.084], [6.235, 3.673, 22.57], [2.612, 9.12, 16.728], [7.351, 5.422, 22.279], [8.988, 4.054, 14.535], [5.988, 7.153, 20.473], [11.236, 2.089, 18.45], [8.003, 8.918, 14.206], [1.965, 2.037, 14.797], [6.136, 1.255, 14.587], [7.53, 3.607, 17.944], [2.906, 5.517, 14.375], [10.523, 1.738, 11.783], [10.416, 9.644, 13.939], [11.333, 7.229, 20.332], [8.711, 5.7, 15.625], [3.614, 2.516, 11.762], [5.81, 1.754, 11.906], [2.018, 7.371, 18.033], [4.104, 4.459, 18.127], [8.844, 3.811, 19.781], [3.499, 8.221, 14.391], [9.116, 5.675, 18.105], [1.364, 0.865, 16.322], [2.686, 6.323, 10.121], [7.456, 7.67, 14.226], [4.072, 2.664, 13.974], [9.364, 8.977, 14.502], [2.961, 9.402, 19.236], [10.727, 5.058, 14.09], [7.553, 5.012, 13.476], [11.007, 9.051, 18.323], [4.194, 4.506, 11.612]]}, "run_times": ["melt and quench of 2 cells with the learned potential PET-MAD, 64 runs (170 atoms): 2,174 to 5,826 s each on 4 vCPUs (AMD EPYC, Intel Xeon).", "r²SCAN relaxation, 128 runs (170 atoms): 224 to 2,794 s each on 16 vCPUs (AMD EPYC, Intel Xeon).", "HSE06 single point, 4 runs (170 atoms): 547 to 1,471 s each on 16 vCPUs (AMD EPYC, Intel Xeon)."]}